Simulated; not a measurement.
{"formula": "BaMnO(BO3)", "space_group": "Pnma", "property": "infrared spectrum", "method": {"name": "r²SCAN+U (U = 1.7 eV on Mn), from the harmonic vibrations at Γ and the Born charges, with those charges from Berry phases, and with the electronic permittivity in HSE06", "program": "dft", "known_error": "In our tests of r²SCAN on 200 measured infrared and Raman lines of 41 crystals, half of the frequencies were within 1.6% and nine in ten within 7%, soft ones worst, but no intensity was compared with a measurement; none of those tests was on a magnet."}, "notes": ["In our tests HSE06's electronic permittivity was 5% below the measured one in MnO, and 7 to 25% below PBEsol+U's in four oxides.", "By symmetry, the optical modes are 11Ag + 7B1g + 11B2g + 7B3g, seen in Raman spectra alone; 13B1u + 9B2u + 13B3u, seen in infrared spectra alone; and 10Au, seen in neither.", "Only a few kinds of bond are examined in naming a mode's motion, so it may also stretch others.", "The lines are at their harmonic, transverse frequencies. Stability away from Γ wasn't calculated. Intensities are areas, averaged over directions and for a mole of the formula as it's written. A relative one has the largest as 100, and is null where symmetry forbids the line. Brackets give the direction of the field that is absorbed. Only the main shares of the kinetic energy are given.", "The remaining notes are on the crystal's structure and ground state.", "In our tests on oxides, the gap in r²SCAN with a U missed measured ones by 0.5 eV on average, and was about as often too wide as too narrow.", "r²SCAN+U can choose the wrong magnetic order, or give one to a crystal that really has none."], "caution": "Some of these results are doubtful; see the notes after them.", "structure": {"cell": {"a": 6.45, "b": 6.137, "c": 9.028}, "sites": [["Ba", "4c", 0.0111, 0.25, 0.3693], ["Mn", "4a", 0, 0, 0], ["B", "4c", 0.2876, 0.25, 0.7414], ["O", "4c", 0.2477, 0.25, 0.8909], ["O", "4c", 0.406, 0.25, 0.4035], ["O", "8d", 0.1924, 0.5532, 0.1666]], "relaxed_in": "r²SCAN+U (U = 1.7 eV on Mn)", "starting_structure": "a guess, made by putting other elements into another crystal's structure, and relaxing or resizing it with learned potentials"}, "values": {"infrared_active_lines": 35, "strongest_line_cm-1": 1235, "its_intensity_km_per_mol": 1558, "total_intensity_km_per_mol": 6109, "highest_polar_longitudinal_frequency_cm-1": 1335, "lines": [{"frequency_cm-1": 21, "symmetry": "Au", "relative_intensity": null, "raman_active": false, "kinetic_energy": "Mn 49%, Ba 32%, O 17%"}, {"frequency_cm-1": 66, "symmetry": "Ag", "relative_intensity": null, "raman_active": true, "kinetic_energy": "Ba 69%, O 27%"}, {"frequency_cm-1": 73, "symmetry": "Au", "relative_intensity": null, "raman_active": false, "kinetic_energy": "Ba 61%, Mn 32%"}, {"frequency_cm-1": 83, "symmetry": "B3u (∥ a)", "relative_intensity": 0, "raman_active": false, "kinetic_energy": "Ba 70%, Mn 16%"}, {"frequency_cm-1": 85, "symmetry": "B3g", "relative_intensity": null, "raman_active": true, "kinetic_energy": "Ba 92%"}, {"frequency_cm-1": 89, "symmetry": "B1u (∥ c)", "relative_intensity": 0, "raman_active": false, "kinetic_energy": "Ba 49%, Mn 34%, O 17%"}, {"frequency_cm-1": 90, "symmetry": "B2u (∥ b)", "relative_intensity": 0, "raman_active": false, "kinetic_energy": "Mn 57%, Ba 35%"}, {"frequency_cm-1": 93, "symmetry": "B1g", "relative_intensity": null, "raman_active": true, "kinetic_energy": "Ba 97%"}, {"frequency_cm-1": 108, "symmetry": "B2u (∥ b)", "relative_intensity": 11, "raman_active": false, "kinetic_energy": "O 52%, Mn 33%"}, {"frequency_cm-1": 114, "symmetry": "B2g", "relative_intensity": null, "raman_active": true, "kinetic_energy": "Ba 81%, O 19%"}, {"frequency_cm-1": 115, "symmetry": "Ag", "relative_intensity": null, "raman_active": true, "kinetic_energy": "Ba 84%"}, {"frequency_cm-1": 119, "symmetry": "Au", "relative_intensity": null, "raman_active": false, "kinetic_energy": "O 53%, Mn 41%"}, {"frequency_cm-1": 132, "symmetry": "B2g", "relative_intensity": null, "raman_active": true, "kinetic_energy": "Ba 96%"}, {"frequency_cm-1": 134, "symmetry": "B2u (∥ b)", "relative_intensity": 0, "raman_active": false, "kinetic_energy": "O 67%, Mn 32%", "motion": "turns BO₃ groups"}, {"frequency_cm-1": 143, "symmetry": "B3u (∥ a)", "relative_intensity": 17, "raman_active": false, "kinetic_energy": "O 49%, Ba 35%"}, {"frequency_cm-1": 146, "symmetry": "B1u (∥ c)", "relative_intensity": 6, "raman_active": false, "kinetic_energy": "Ba 50%, O 27%, Mn 19%"}, {"frequency_cm-1": 151, "symmetry": "Ag", "relative_intensity": null, "raman_active": true, "kinetic_energy": "O 50%, Ba 40%", "motion": "shifts BO₃ groups"}, {"frequency_cm-1": 160, "symmetry": "B2g", "relative_intensity": null, "raman_active": true, "kinetic_energy": "O 81%, Ba 18%", "motion": "turns BO₃ groups"}, {"frequency_cm-1": 162, "symmetry": "B3g", "relative_intensity": null, "raman_active": true, "kinetic_energy": "O 85%"}, {"frequency_cm-1": 163, "symmetry": "B1u (∥ c)", "relative_intensity": 0, "raman_active": false, "kinetic_energy": "O 69%, Ba 20%", "motion": "turns BO₃ groups"}, {"frequency_cm-1": 165, "symmetry": "B3u (∥ a)", "relative_intensity": 0, "raman_active": false, "kinetic_energy": "Mn 44%, O 29%, Ba 27%"}, {"frequency_cm-1": 177, "symmetry": "B1g", "relative_intensity": null, "raman_active": true, "kinetic_energy": "O 94%", "motion": "turns BO₃ groups"}, {"frequency_cm-1": 189, "symmetry": "B1u (∥ c)", "relative_intensity": 2, "raman_active": false, "kinetic_energy": "O 43%, Mn 26%, Ba 22%"}, {"frequency_cm-1": 195, "symmetry": "Au", "relative_intensity": null, "raman_active": false, "kinetic_energy": "O 54%, Mn 40%"}, {"frequency_cm-1": 206, "symmetry": "B3u (∥ a)", "relative_intensity": 1, "raman_active": false, "kinetic_energy": "O 50%, Mn 26%"}, {"frequency_cm-1": 212, "symmetry": "Ag", "relative_intensity": null, "raman_active": true, "kinetic_energy": "O 87%"}, {"frequency_cm-1": 230, "symmetry": "B2g", "relative_intensity": null, "raman_active": true, "kinetic_energy": "O 82%", "motion": "shifts BO₃ groups"}, {"frequency_cm-1": 234, "symmetry": "B1g", "relative_intensity": null, "raman_active": true, "kinetic_energy": "O 90%", "motion": "shifts BO₃ groups"}, {"frequency_cm-1": 236, "symmetry": "B3g", "relative_intensity": null, "raman_active": true, "kinetic_energy": "O 96%", "motion": "turns BO₃ groups"}, {"frequency_cm-1": 237, "symmetry": "B2u (∥ b)", "relative_intensity": 2, "raman_active": false, "kinetic_energy": "Mn 65%, O 33%"}, {"frequency_cm-1": 244, "symmetry": "B1u (∥ c)", "relative_intensity": 6, "raman_active": false, "kinetic_energy": "O 52%, Mn 32%", "motion": "shifts BO₃ groups"}, {"frequency_cm-1": 258, "symmetry": "B3u (∥ a)", "relative_intensity": 0, "raman_active": false, "kinetic_energy": "O 67%, Mn 29%"}, {"frequency_cm-1": 260, "symmetry": "Au", "relative_intensity": null, "raman_active": false, "kinetic_energy": "O 58%, Mn 37%"}, {"frequency_cm-1": 294, "symmetry": "Au", "relative_intensity": null, "raman_active": false, "kinetic_energy": "O 59%, Mn 40%"}, {"frequency_cm-1": 304, "symmetry": "B3g", "relative_intensity": null, "raman_active": true, "kinetic_energy": "O 95%", "motion": "turns BO₃ groups"}, {"frequency_cm-1": 305, "symmetry": "B2u (∥ b)", "relative_intensity": 9, "raman_active": false, "kinetic_energy": "O 59%, Mn 36%"}, {"frequency_cm-1": 329, "symmetry": "B3u (∥ a)", "relative_intensity": 4, "raman_active": false, "kinetic_energy": "Mn 56%, O 42%"}, {"frequency_cm-1": 329, "symmetry": "B1g", "relative_intensity": null, "raman_active": true, "kinetic_energy": "O 97%", "motion": "turns BO₃ groups"}, {"frequency_cm-1": 329, "symmetry": "Ag", "relative_intensity": null, "raman_active": true, "kinetic_energy": "O 88%"}, {"frequency_cm-1": 339, "symmetry": "B1u (∥ c)", "relative_intensity": 2, "raman_active": false, "kinetic_energy": "Mn 61%, O 36%"}, {"frequency_cm-1": 346, "symmetry": "Au", "relative_intensity": null, "raman_active": false, "kinetic_energy": "O 65%, Mn 31%"}, {"frequency_cm-1": 346, "symmetry": "B2g", "relative_intensity": null, "raman_active": true, "kinetic_energy": "O 80%, B 20%", "motion": "shifts BO₃ groups"}, {"frequency_cm-1": 357, "symmetry": "B2u (∥ b)", "relative_intensity": 1, "raman_active": false, "kinetic_energy": "O 70%, Mn 27%", "motion": "turns BO₃ groups"}, {"frequency_cm-1": 375, "symmetry": "Ag", "relative_intensity": null, "raman_active": true, "kinetic_energy": "O 98%"}, {"frequency_cm-1": 396, "symmetry": "B3u (∥ a)", "relative_intensity": 0, "raman_active": false, "kinetic_energy": "O 73%, Mn 17%"}, {"frequency_cm-1": 397, "symmetry": "B1u (∥ c)", "relative_intensity": 6, "raman_active": false, "kinetic_energy": "O 72%, Mn 19%"}, {"frequency_cm-1": 400, "symmetry": "B2g", "relative_intensity": null, "raman_active": true, "kinetic_energy": "O 94%"}, {"frequency_cm-1": 427, "symmetry": "B3u (∥ a)", "relative_intensity": 15, "raman_active": false, "kinetic_energy": "O 52%, Mn 47%"}, {"frequency_cm-1": 440, "symmetry": "B1u (∥ c)", "relative_intensity": 14, "raman_active": false, "kinetic_energy": "O 63%, Mn 36%"}, {"frequency_cm-1": 506, "symmetry": "Ag", "relative_intensity": null, "raman_active": true, "kinetic_energy": "O 97%"}, {"frequency_cm-1": 520, "symmetry": "B2g", "relative_intensity": null, "raman_active": true, "kinetic_energy": "O 96%"}, {"frequency_cm-1": 572, "symmetry": "B3g", "relative_intensity": null, "raman_active": true, "kinetic_energy": "O 97%", "motion": "stretches Mn–O"}, {"frequency_cm-1": 577, "symmetry": "Au", "relative_intensity": null, "raman_active": false, "kinetic_energy": "O 77%, Mn 23%", "motion": "stretches Mn–O"}, {"frequency_cm-1": 583, "symmetry": "B2u (∥ b)", "relative_intensity": 59, "raman_active": false, "kinetic_energy": "O 76%, Mn 23%", "motion": "stretches Mn–O"}, {"frequency_cm-1": 587, "symmetry": "B3u (∥ a)", "relative_intensity": 3, "raman_active": false, "kinetic_energy": "O 88%", "motion": "bends BO₃ groups"}, {"frequency_cm-1": 598, "symmetry": "B1u (∥ c)", "relative_intensity": 7, "raman_active": false, "kinetic_energy": "O 79%, Mn 19%", "motion": "stretches Mn–O"}, {"frequency_cm-1": 604, "symmetry": "B1g", "relative_intensity": null, "raman_active": true, "kinetic_energy": "O 97%", "motion": "bends BO₃ groups"}, {"frequency_cm-1": 604, "symmetry": "B1u (∥ c)", "relative_intensity": 11, "raman_active": false, "kinetic_energy": "O 73%, Mn 23%", "motion": "bends BO₃ groups"}, {"frequency_cm-1": 604, "symmetry": "B2g", "relative_intensity": null, "raman_active": true, "kinetic_energy": "O 95%", "motion": "bends BO₃ groups"}, {"frequency_cm-1": 610, "symmetry": "Ag", "relative_intensity": null, "raman_active": true, "kinetic_energy": "O 95%", "motion": "bends BO₃ groups"}, {"frequency_cm-1": 624, "symmetry": "B1g", "relative_intensity": null, "raman_active": true, "kinetic_energy": "O 93%", "motion": "stretches Mn–O"}, {"frequency_cm-1": 632, "symmetry": "Au", "relative_intensity": null, "raman_active": false, "kinetic_energy": "O 87%", "motion": "bends BO₃ groups"}, {"frequency_cm-1": 637, "symmetry": "B2u (∥ b)", "relative_intensity": 0, "raman_active": false, "kinetic_energy": "O 87%", "motion": "bends BO₃ groups"}, {"frequency_cm-1": 647, "symmetry": "B3u (∥ a)", "relative_intensity": 3, "raman_active": false, "kinetic_energy": "O 66%, Mn 29%", "motion": "stretches Mn–O"}, {"frequency_cm-1": 649, "symmetry": "B3g", "relative_intensity": null, "raman_active": true, "kinetic_energy": "O 93%", "motion": "stretches Mn–O"}, {"frequency_cm-1": 711, "symmetry": "Ag", "relative_intensity": null, "raman_active": true, "kinetic_energy": "B 80%, O 20%", "motion": "bends BO₃ groups"}, {"frequency_cm-1": 714, "symmetry": "B3u (∥ a)", "relative_intensity": 9, "raman_active": false, "kinetic_energy": "B 77%, O 22%", "motion": "bends BO₃ groups"}, {"frequency_cm-1": 759, "symmetry": "B1u (∥ c)", "relative_intensity": 0, "raman_active": false, "kinetic_energy": "B 78%, O 22%", "motion": "bends BO₃ groups"}, {"frequency_cm-1": 761, "symmetry": "B2g", "relative_intensity": null, "raman_active": true, "kinetic_energy": "B 77%, O 23%", "motion": "bends BO₃ groups"}, {"frequency_cm-1": 914, "symmetry": "B2g", "relative_intensity": null, "raman_active": true, "kinetic_energy": "O 100%", "motion": "stretches B–O symmetrically"}, {"frequency_cm-1": 922, "symmetry": "B1u (∥ c)", "relative_intensity": 2, "raman_active": false, "kinetic_energy": "O 99%", "motion": "stretches B–O symmetrically"}, {"frequency_cm-1": 925, "symmetry": "Ag", "relative_intensity": null, "raman_active": true, "kinetic_energy": "O 100%", "motion": "stretches B–O symmetrically"}, {"frequency_cm-1": 928, "symmetry": "B3u (∥ a)", "relative_intensity": 0, "raman_active": false, "kinetic_energy": "O 99%", "motion": "stretches B–O symmetrically"}, {"frequency_cm-1": 1166, "symmetry": "Au", "relative_intensity": null, "raman_active": false, "kinetic_energy": "B 74%, O 26%", "motion": "stretches B–O antisymmetrically"}, {"frequency_cm-1": 1180, "symmetry": "B2u (∥ b)", "relative_intensity": 90, "raman_active": false, "kinetic_energy": "B 75%, O 25%", "motion": "stretches B–O antisymmetrically"}, {"frequency_cm-1": 1194, "symmetry": "B3g", "relative_intensity": null, "raman_active": true, "kinetic_energy": "B 73%, O 27%", "motion": "stretches B–O antisymmetrically"}, {"frequency_cm-1": 1202, "symmetry": "B1g", "relative_intensity": null, "raman_active": true, "kinetic_energy": "B 74%, O 26%", "motion": "stretches B–O antisymmetrically"}, {"frequency_cm-1": 1212, "symmetry": "Ag", "relative_intensity": null, "raman_active": true, "kinetic_energy": "B 75%, O 25%", "motion": "stretches B–O antisymmetrically"}, {"frequency_cm-1": 1234, "symmetry": "B3u (∥ a)", "relative_intensity": 8, "raman_active": false, "kinetic_energy": "B 73%, O 27%", "motion": "stretches B–O antisymmetrically"}, {"frequency_cm-1": 1235, "symmetry": "B1u (∥ c)", "relative_intensity": 100, "raman_active": false, "kinetic_energy": "B 76%, O 24%", "motion": "stretches B–O antisymmetrically"}, {"frequency_cm-1": 1311, "symmetry": "B2g", "relative_intensity": null, "raman_active": true, "kinetic_energy": "B 72%, O 28%", "motion": "stretches B–O antisymmetrically"}]}, "ground_state": {"method": "r²SCAN+U", "program": "dft", "energy_above_hull_meV_per_atom": 0, "magnetic_order": "ferromagnetic", "kind_of_order_is_decided_in_this_method": false}, "notes_on_the_results": {"notes": ["The second strongest line, at 1180 cm⁻¹, is 90% as strong as the strongest, so a small error could make them change places.", "The Born charges, as means over directions and each element's atoms, are 2.79 for Ba, 3.24 for Mn, 2.26 for B and −2.07 for O. A line's dipole needn't follow from the mean Born charges, since their principal values run from 2.35 to 4.36 for Mn, from 0.47 to 3.24 for B and from −3.23 to −1.21 for O.", "The remaining notes are on the crystal's structure and ground state.", "The magnetic order is undecided, since the lowest states are too close to rank with confidence.", "The gap depends on the order: in r²SCAN+U and on the same k-points, another state, with opposed spins and no net moment, has a gap that is 0.19 eV wider."]}, "run_times": {"this_property": ["r²SCAN+U finite-difference Γ-point phonons with their ground state (28 atoms, 54 k-points, spin-polarised): 8.0 min on 16 vCPUs (AMD EPYC).", "r²SCAN+U single point with Berry-phase polarisation, 26 runs (28 atoms, 100 k-points, spin-polarised): 18 to 54 s each on 16 vCPUs (AMD EPYC), summing to 17 min.", "HSE06 single point (28 atoms, 18 k-points, spin-polarised): 4.4 min on 16 vCPUs (AMD EPYC).", "HSE06 DFPT permittivity and Born charges with their ground state (28 atoms, 18 k-points, further k-points of its own for the field's response, spin-polarised): 4.9 min on 32 vCPUs (AMD EPYC).", "Together these used 11 vCPU-hours."]}}